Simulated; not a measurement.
{"formula": "BaCu2O2", "space_group": "I4_1/amd", "property": "core-level binding energy in X-ray photoemission", "of": {"line": "O 1s"}, "method": {"name": "HSE06 without the valence electrons' spin–orbit coupling, with a core electron taken out of one atom in a supercell of 80 atoms, and the valence electrons relaxed (ΔSCF)", "program": "dft", "known_error": "In our tests without moments, this calculation in HSE06 missed 25 measured lines of B to Ti by 0.45 eV on average, mostly on the low side."}, "notes": ["The hole leaves the supercell charged. The DFT code adds 0.34 eV for its periodic images, with the electrons' permittivity of 5.4 to 5.6 that it gives in r²SCAN.", "Counted from the valence band's top, an energy tells as much of that top as of the atom's charge, and a spectrum that is counted from the Fermi level would lie higher.", "The energies are the calculation's own, with no measured line to set their scale. In the supercell, the DFT code's search for a lower state of the electrons was off. Satellites, vibrations and surfaces are left out.", "The remaining notes are on the crystal's structure and ground state.", "r²SCAN puts Cu's and Ag's filled d levels too high, so such a compound's gap is typically 0.8 to 1.5 eV too narrow, and can close."], "structure": {"origin_choice": 2, "cell": {"a": 5.729, "c": 10.033}, "sites": [["Ba", "4a", 0, 0.75, 0.125], ["Cu", "8d", 0, 0, 0.5], ["O", "8e", 0, 0.25, 0.1372]], "relaxed_in": "r²SCAN", "starting_structure": "a measured one from the Crystallography Open Database"}, "values": {"binding_energy_from_the_valence_band_top_eV": 527.99, "counted_from": "the valence band's top"}, "ground_state": {"method": "r²SCAN", "program": "dft", "energy_above_hull_meV_per_atom": 0, "magnetic_order": "none"}, "notes_on_the_results": {"notes": ["The same calculation in plain r²SCAN gives 529.50 eV. Part of that difference is the core's own, and alike in all of the element's crystals."]}, "run_times": {"this_property": ["HSE06 single point (10 atoms, 72 k-points): 21 s on 16 vCPUs (AMD EPYC).", "r²SCAN DFPT permittivity and Born charges with their ground state (10 atoms, 5×5×5 k-mesh, 5×5×5 k-mesh for the density and further k-points of its own for the field's response): 19 s on 16 vCPUs (AMD EPYC).", "pydefect, image-charge correction: 2 s on 4 vCPUs (AMD EPYC).", "HSE06 ΔSCF core-level binding energy from a ground state and a spin-polarised core-hole run (80 atoms, 9 k-points): 34 min on 32 vCPUs (AMD EPYC).", "r²SCAN single point (10 atoms, 72 k-points): 7 s on 4 vCPUs (AMD EPYC).", "r²SCAN ΔSCF core-level binding energy from a ground state and a spin-polarised core-hole run (80 atoms, 9 k-points): 4.2 min on 16 vCPUs (AMD EPYC).", "Together these used 19 vCPU-hours."]}}